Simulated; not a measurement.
{"formula": "K2Sc2Bi2O", "space_group": "I4/mmm", "property": "relaxed structure and formation energy", "method": {"name": "r²SCAN+rVV10", "program": "dft"}, "notes": ["A learned potential took the relaxation's first steps, and DFT finished it. No distortion of lower symmetry was looked for, except any that an order of spins or orbitals brings, so the crystal may be unstable against one.", "The values with spin–orbit coupling rest on a further run, with no atom moved. All the others leave it out.", "The hull is built from a list of measured and predicted phases of these elements, in the same method. Most of those were relaxed by a learned potential and then loosely by DFT, which in a few left the potential's cell as it was.", "In our tests the cohesive energies of 22 transition metals missed by 0.4 eV per atom on average, and a compound carries its elements' errors in proportion.", "Without spin–orbit coupling, which lowers free atoms of Tl, Pb, Bi and Po, the cohesive energy is too high.", "Our list of phases has no other structure of this formula, so none was compared.", "Its two gaps alone don't show whether spin–orbit coupling has inverted the bands."], "caution": "Some of these results are doubtful; see the notes after them.", "structure": {"cell": {"a": 4.512, "c": 18.25}, "sites": [["K", "4e", 0, 0, 0.18], ["Sc", "4c", 0, 0.5, 0], ["Bi", "4e", 0, 0, 0.3871], ["O", "2a", 0, 0, 0]], "relaxed_in": "r²SCAN+rVV10", "before_relaxation": {"source": "a calculated one from the Alexandria database", "space_group": "I4/mmm", "cell": {"a": 4.546, "c": 18.81}, "sites": [["K", "4e", 0, 0, 0.1785], ["Sc", "4c", 0, 0.5, 0], ["Bi", "4e", 0, 0, 0.3887], ["O", "2a", 0, 0, 0]]}}, "values": {"formation_energy_eV_per_atom": -1.442, "energy_above_hull_meV_per_atom": 27, "cohesive_energy_eV_per_atom": 4.04, "band_gap_eV": 0.0, "states_at_fermi_level_per_eV_per_atom": 0.03, "unenhanced_sommerfeld_coefficient_mJ_per_K2_per_mol_of_atoms": 0.06, "density_g_per_cm3": 5.38, "volume_Å3_per_atom": 26.54, "magnetic_order": "none", "formation_energy_with_spin_orbit_eV_per_atom": -1.433, "band_gap_with_spin_orbit_eV": 0.07, "dimensions_of_bonding": 3, "is_polar": false, "nearest_neighbours_Å": {"Sc–O": 2.26, "Sc–Bi": 3.05, "K–O": 3.28}, "neighbours": {"K": "1 O at 3.28 Å and 5 Bi (4 at 3.42 and 1 at 3.78 Å)", "Sc": "2 O at 2.26 Å (180° apart), 4 Bi at 3.05 Å and 4 Sc at 3.19 Å", "Bi": "4 Sc at 3.05 Å and 5 K (4 at 3.42 and 1 at 3.78 Å)", "O": "4 Sc at 2.26 Å and 2 K at 3.28 Å [OSc₄K₂ octahedron, uneven bonds]"}, "shortest_distances_of_other_pairs_Å": {"K–Sc": 3.98}, "lowest_mixture_of_other_formulas": [{"formula": "K3ScBi2", "space_group": "Ibam", "share_of_atoms": 0.571, "formation_energy_eV_per_atom": -0.654, "structure_is_from": "Alexandria"}, {"formula": "Sc2O3", "space_group": "Ia-3", "share_of_atoms": 0.238, "formation_energy_eV_per_atom": -3.914, "structure_is_from": "the Materials Project"}, {"formula": "ScBi", "space_group": "P6_3/mmc", "share_of_atoms": 0.191, "formation_energy_eV_per_atom": -0.864, "structure_is_from": "our own calculations"}], "energy_above_that_mixture_meV_per_atom": 27}, "notes_on_the_results": {"notes": ["The states at the Fermi level are averaged over about 0.1 eV. Its bands overlap so little that this average may be what gives it most of them, so they and the Sommerfeld coefficient are only rough.", "The formation energy is relative to bcc K, hcp Sc (ferromagnetic in r²SCAN+rVV10, unlike the real metal; the moments lower that metal by about 40 meV per Sc atom), rhombohedral Bi and O₂ molecules.", "No moments survive from a start with parallel spins.", "Any gap is under 0.05 eV, as the valence and conduction bands touch or nearly do.", "Its bands, in r²SCAN+rVV10, touch or overlap only slightly, and that functional can close a real gap."], "on_the_method": {"known_error": "On compounds with a large volume per atom in our tests, it missed measured formation enthalpies by 0.06 eV per atom and volumes by 1.7% on average. Its competing phases and elements may have used any of our builds. Put on one zero, their energies agreed within 0.13 meV per atom in nine of ten, but about one magnetic run in fifty ended in another state."}}, "run_times": {"relaxation_and_ground_state": ["The learned potential PET-MAD, first guess at the structure, which DFT may not use (7 atoms): 11 s on 4 vCPUs (AMD EPYC).", "r²SCAN+rVV10 single point, 4 runs (7 atoms): from 8 s (243 k-points, light settings) to 16 s (243 k-points, spin-polarised, light settings) on 4 vCPUs (Intel Xeon), summing to 48 s.", "r²SCAN+rVV10 relaxation (7 atoms, 243 k-points, 5 steps): 10 s on 16 vCPUs (Intel Xeon).", "r²SCAN+rVV10 single point with band energies, 2 runs (7 atoms, 243 k-points): 9 s (bands at 127 k-points) and 15 s (bands at 351 k-points) on 16 vCPUs (Intel Xeon).", "r²SCAN+rVV10 single point with band energies, 2 runs (7 atoms, 243 k-points): 9 s (bands at 8 k-points) and 11 s (bands at 12 k-points) on 4 vCPUs (Intel Xeon).", "r²SCAN+rVV10 single point with density of states (7 atoms, 147 k-points, 1,176-point k-mesh for the density of states): 14 s on 16 vCPUs (Intel Xeon).", "r²SCAN+rVV10+SOC single point with density of states (7 atoms, 147 k-points, 1,176-point k-mesh for the density of states): 65 s on 16 vCPUs (Intel Xeon).", "r²SCAN+rVV10+SOC single point with band energies, 2 runs (7 atoms, 147 k-points): 9 s (bands at 10 k-points) and 23 s (with a search for the band edges over many further k-points) on 16 vCPUs (Intel Xeon).", "Together these used 44 vCPU-minutes."]}}